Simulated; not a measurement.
{"step": "SiHCH2CHCH2* → CH2CHCH2* + SiH*", "face": "IrSi(011)", "about": "Part of a network of reactions for the thermal atomic layer deposition of IrSi on itself. The slab was cut from the crystal at rev-vdW-DF2's lattice (a = 5.556, b = 3.295, c = 6.265 Å), and is 7.4 Å thick, with its lowest 50% of atoms held and Si outermost. In rev-vdW-DF2 it had the lowest surface energy, by only 1 to 3%, of 38 endings of 9 low-index faces that aren't polar, each in its smallest cell, at chemical potentials midway between those of the film's equilibria with its two neighbouring solids. In rev-vdW-DF2's tests of this slab with Cl, CO and an adatom, a finer k-mesh than the energies' moved an energy of adsorption by up to 0.03 eV (1.6%), and more held layers by 0.07 eV (4.1%), where the percentages are of those energies' mean size.", "method": "Plane-wave PAW DFT in our DFT code. rev-vdW-DF2 made the structures and vibrations, from starts that learned potentials proposed, and r²SCAN+rVV10, optB88-vdW and RPBE are single points on those structures. optB88-vdW is close kin to rev-vdW-DF2, so their agreement shows little, and RPBE has no dispersion, so it binds large fragments too weakly. A star marks what is adsorbed. Each fragment is alone in its cell on a clean face, where a film that grows is crowded and rough. Energies are electronic, with no zero-point energy unless they say so. The slab is Ir48Si48, with its lowest 48 atoms held, in a cell of 1.57 nm² by 25 Å, with a dipole correction. Its k-mesh is 2×2 shifted for structures and 2×2 shifted for energies, which are extrapolated from a Gaussian smearing of 0.2 eV. Each energy had a search for lower electronic states. rev-vdW-DF2's also tested for a magnet, and the other methods have spin only where it found one. Wavenumbers are with the slab held still, so by the reduced mass the stretch of a bond to one of its atoms is too low, by up to about half where that atom is much the lighter. Reactants and products are each at their lowest found, and apart, from runs that aren't among those timed here. Atoms count as bonded within 1.22 times the sum of their covalent radii plus 0.1 Å, and hollows of different stacking aren't told apart.", "search": "The learned potential PET-MAD began 18 scans and 40 guesses with the bonds half made, and refined the lowest, which it also tried at 24 other places. Another learned potential climbed from 32 copies of the lowest tops. DFT tried 2 of the lowest paths, and a lower one may exist. Moves between sites and conformers are taken to be faster than the step. One calculator jumped between all these structures, which is the likely cause of any warning on its trajectory's energy.", "known_errors": ["Against 15 barriers of small molecules on Ru, Rh, Ir and NiAl, derived from measurements (three are those of functionals that match molecular beams, one of them RPBE), the mean absolute error was 0.41 eV (46% of the mean size) in rev-vdW-DF2, 0.50 (55%) in r²SCAN+rVV10, 0.35 (39%) in optB88-vdW and 0.16 (18%) in RPBE. On average rev-vdW-DF2 put the 7 from the gas 0.56 eV (77%) too low, the 5 splittings on the surface 0.29 eV (31%) too low and the 3 recombinations 0.28 eV (22%) too high. In rev-vdW-DF2, 29 differences between them of over 0.2 eV (0.87 on average) were 58% off, and 86% had the right sign. So rev-vdW-DF2 missed our pass mark (0.2 eV and 25%, with differences under 50% off and 85% right in sign). RPBE met it. Trends between faces are barely tested. No measured case had a halogen, a precursor or a large ligand, or was on Mo or a silicide.", "A random 162 steps were searched again on PET-MAD alone, about three times as hard and from another seed. In rev-vdW-DF2 its top was over 0.1 eV lower (about 14% of a typical barrier) in 24, and that much higher in 11. Only 10 of the lower ones were converged saddles that lead to the products, and those were at most 0.5 eV lower.", "As a test of the program alone, VASP made r²SCAN+rVV10 single points on the same structures for 1099 steps of smaller fragments without spin. Its barriers differed from our DFT code's by a mean 0.004 eV (0.6% of their mean size), and by at most 0.03."], "outcome": "The top is a saddle that was converged on DFT's forces, with a negative curvature along its mode. DFT relaxations from its two sides gave the structures before and after it. Those could stop at 0.05 eV/Å, so either may be a shelf and no true minimum.", "top_above_the_reactants_eV": {"rev-vdW-DF2": 0.66, "r²SCAN+rVV10": 0.86, "optB88-vdW": 0.53, "RPBE": 0.29, "range": "0.57 eV, 97% of their mean size (0.33 eV without RPBE)"}, "reaction_energy_eV": {"rev-vdW-DF2": 0.15, "r²SCAN+rVV10": 0.19, "optB88-vdW": 0.1, "RPBE": -0.12, "range": "0.31 eV, 221% of their mean size (0.09 eV without RPBE)", "signs": "differ, but only by RPBE's"}, "rates": {"about": "By transition-state theory, at kT/h over the highest in free energy of the top and the two sides, with no tunnelling, diffusion or count of equivalent paths. Where two fragments meet, a constant is per site, and is to be multiplied by both coverages. The adsorbate's atoms vibrate harmonically on a rigid slab, with imaginary modes and those under 50 cm⁻¹ raised to that, which understates the entropy of what is loosely bound.", "°C": [200, 300, 400], "forward": {"rev-vdW-DF2_zero_point_change_to_the_top_eV": -0.04, "rev-vdW-DF2_prefactor_over_the_top_at_300_°C_per_s": "8.6e+13", "log10_rate_constant_per_s": {"rev-vdW-DF2": [7.1, 8.4, 9.3], "r²SCAN+rVV10": [5.0, 6.7, 7.8], "optB88-vdW": [8.6, 9.6, 10.3], "RPBE": [11.1, 11.7, 12.1], "range": [6.1, 5.0, 4.3], "range_without_RPBE": [3.6, 2.9, 2.5]}}, "backward": {"rev-vdW-DF2_zero_point_change_to_the_top_eV": 0.01, "rev-vdW-DF2_prefactor_over_the_top_at_300_°C_per_s": "3.8e+13", "log10_rate_constant_per_s": {"rev-vdW-DF2": [8.0, 9.0, 9.7], "r²SCAN+rVV10": [6.3, 7.6, 8.6], "optB88-vdW": [8.8, 9.7, 10.3], "RPBE": [9.1, 9.9, 10.5], "range": [2.8, 2.3, 1.9], "range_without_RPBE": [2.5, 2.1, 1.7]}}}, "in_rev-vdW-DF2": {"apart": {"SiHCH2CHCH2*": "C to 1 Ir; C to 1 Si; Si to 2 Ir", "CH2CHCH2*": "C to 1 Si (×2); C to 1 Ir", "SiH*": "Si to 4 Ir and 2 Si"}, "along_the_path": {"before": {"eV_against_the_top_on_the_structures_mesh": -0.1, "parting_C6–Si9_Å": 2.04, "bonded": "C to 1 Si; Si to 2 Ir and 1 Si"}, "top": {"eV_against_the_top_on_the_structures_mesh": 0.0, "parting_C6–Si9_Å": 2.57, "bonded": "C to 1 Si; Si to 3 Ir and 1 Si"}, "after": {"eV_against_the_top_on_the_structures_mesh": -0.16, "parting_C6–Si9_Å": 3.73, "bonded": "C to 1 Si; Si to 3 Ir and 2 Si"}}, "at_the_top": {"bonds_to_the_slab_Å": {"C1–Si(s)": [1.95], "Si9–Ir(s)": [2.35, 2.39, 2.94], "Si9–Si(s)": [2.74]}, "own_bonds_Å": {"C1–C4": 1.46, "C4–C6": 1.36, "Si9–H10": 1.5}, "bader_charge_e": 0.29, "bader_charges_e": {"C1": -0.56, "C4": -0.01, "C6": -0.14, "Si9": 1.43}, "work_function_eV": {"clean": 4.95, "with_it": 4.45}, "d_band_centre_of_the_bonded_atoms_when_clean_eV": -2.12, "largest_move_of_a_slab_atom_Å": 0.28, "wavenumbers_cm-1": "110i 71 98 140 154 234 289 335 399 475 492 624 726 766 883 942 980 1010 1044 1186 1274 1378 1422 1568 2049 2963 3024 3034 3045 3131", "structure_Å": "C1 0.00 0.00 2.14; H2 0.54 0.91 2.44; H3 0.65 -0.88 2.25; C4 -1.29 -0.16 2.82; H5 -1.73 -1.16 2.80; C6 -2.03 0.86 3.32; H7 -2.98 0.68 3.81; H8 -1.60 1.86 3.43; Si9 -2.95 1.52 1.02; H10 -3.86 2.16 2.03; Si(s) -0.34 0.15 0.23; Si(s) -3.44 2.07 -1.62; Ir(s) -2.79 -0.16 -0.62; Ir(s) -1.25 2.37 -0.44; Ir(s) -5.36 0.93 -0.56"}}, "run_times": ["a search for a fragment's poses with the learned potential PET-MAD (106 atoms): 397 s on 16 vCPUs (AMD EPYC).", "a search for a step's saddles with the learned potential PET-MAD (106 atoms): 957 s on 16 vCPUs (AMD EPYC).", "rev-vdW-DF2 search for a saddle and its ends in our DFT code, with the learned potential PET-MAD choosing the steps (106 atoms): 585 s on 16 vCPUs (AMD EPYC).", "rev-vdW-DF2 relaxation of a slab in our DFT code (96 atoms): 55 s on 16 vCPUs (AMD EPYC).", "rev-vdW-DF2 single point on a slab in our DFT code, with a search for lower electronic states, 3 runs (96 to 106 atoms): 29 to 454 s each on 16 vCPUs (AMD EPYC, Intel Xeon).", "r²SCAN+rVV10 single point on a slab in our DFT code, with a search for lower electronic states, 2 runs (96 to 106 atoms): 116 to 325 s each on 16 vCPUs (AMD EPYC).", "optB88-vdW single point on a slab in our DFT code, with a search for lower electronic states, 2 runs (96 to 106 atoms): 31 to 55 s each on 16 vCPUs (AMD EPYC).", "RPBE single point on a slab in our DFT code, with a search for lower electronic states, 2 runs (96 to 106 atoms): 21 to 44 s each on 16 vCPUs (AMD EPYC).", "searches for saddles and their ends with a learned potential, and not DFT (106 atoms): 29 s on one shared H100.", "rev-vdW-DF2 force constants of an adsorbate by finite differences in our DFT code, 2 runs (106 atoms): 569 to 1,606 s each on 16 vCPUs (AMD EPYC, Intel Xeon)."]}